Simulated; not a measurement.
{"formula": "PrGeBO5", "space_group": "P3_1", "property": "piezoelectric response", "method": {"name": "r²SCAN, from the Berry phases and stresses of strained cells, the Born charges and the vibrations at Γ, at 0 K", "program": "our DFT code", "known_error": "In our tests of r²SCAN on three crystals like wurtzite, d₃₃ was 2 to 20% from the measured one, and a soft crystal's coefficients, or those whose electrons' and atoms' parts largely cancel, can be much further off; none of those tests used our PAW files with 4f in the core."}, "notes": ["The coefficients are the independent ones of one domain, in Voigt's notation, with x along a and y in the plane of a and b. e is for a held strain, and d for a free crystal. Both change sign in the inverted crystal.", "The remaining notes are on the crystal's structure and ground state.", "Pr is calculated as trivalent, with its 4f electrons held in the core, so their moment and levels are left out. Its PAW file is pslibrary's, regenerated with an added f projector that was set by agreement with VASP.", "Pr's filled 4f level can really lie above the anions' bands, and narrow the gap greatly.", "The gap in r²SCAN is usually too narrow, unless a real 4f level lies inside it."], "caution": "Some of these results are doubtful; see the notes after them.", "structure": {"cell": {"a": 6.983, "c": 6.802}, "sites": [["Pr", "3a", 0.0021, 0.4156, 0], ["Ge", "3a", 0.4226, 0.0066, 0.1673], ["B", "3a", 0.0163, 0.8996, 0.9697], ["O", "3a", 0.02, 0.0646, 0.1019], ["O", "3a", 0.138, 0.6126, 0.6762], ["O", "3a", 0.1564, 0.3508, 0.3439], ["O", "3a", 0.3259, 0.1411, 0.3278], ["O", "3a", 0.5474, 0.3892, 0.6535]], "relaxed_in": "r²SCAN", "starting_structure": "a calculated one from the Materials Project"}, "values": {"largest_longitudinal_e_C_per_m2": 0.28, "largest_longitudinal_d_pC_per_N": 2.1, "largest_shear_d_pC_per_N": 4.4, "size_of_hydrostatic_d_pC_per_N": 0.6, "largest_longitudinal_g_mV_m_per_N": 23.1, "largest_thickness_coupling_k2_percent": 0.4, "largest_shear_thickness_coupling_k2_percent": 1.4, "largest_clamped_film_e31f_C_per_m2": 0.44, "largest_harvesting_figure_GPa": 2.1, "e_C_per_m2": {"e11": 0.27, "e14": 0.12, "e15": -0.02, "e22": 0.03, "e31": 0.14, "e33": -0.05}, "d_pC_per_N": {"d11": 2.1, "d14": 2.1, "d15": -0.3, "d22": 0.2, "d31": 0.6, "d33": -0.6}, "elastic_constants_GPa": {"C11": 233, "C12": 96.3, "C13": 99.2, "C33": 288, "C44": 68.2, "C14": -6.2, "C15": 0.1}}, "ground_state": {"method": "r²SCAN", "program": "our DFT code", "energy_above_hull_meV_per_atom": 0, "magnetic_order_without_4f_moments": "none"}, "notes_on_the_results": {"notes": ["The longitudinal e is largest in size along (x, y, z) = (−0.46, 0.88, 0.13), at +0.28 C/m². Of that, −0.21 comes from the electrons with the atoms held, and +0.49 from the atoms' shifts, to which the vibration at 168 cm⁻¹ (61% O and 30% Pr, by kinetic energy) gives +0.24.", "A plate's most nearly longitudinal thickness vibration has a coupling k² of up to 0.4%, with the plate's normal along (x, y, z) = (−0.47, 0.87, 0.12). Along it, the static permittivity with the cell held is 10.0, and the stiffness against stretching is 234 GPa. A shear thickness vibration's k² is up to 1.4%, with the normal along (x, y, z) = (0.02, 0.97, 0.25). Its motion is along (x, y, z) = (0.99, −0.05, 0.11), with an e of 0.28 C/m² in size and a stiffness at zero field of 65.5 GPa. The static permittivity along that normal is 10.1.", "In a film that its substrate holds in the plane, the transverse coefficient e₃₁,f, which is the charge on its faces for a stretch in the plane, is up to 0.44 C/m² in size, with the film's normal along (x, y, z) = (0.54, 0.83, 0.11). With that normal, e₃₁,f is +0.44 C/m² for a stretch along (x, y, z) = (0.80, −0.48, −0.35), against +0.05 for one across that. Of the +0.44, −0.24 comes from the electrons with the atoms held, and +0.68 from the atoms' shifts. The harvesting figure e₃₁,f²/ε is up to 2.1 GPa, with the normal along (x, y, z) = (0.54, 0.84, 0.10), where the film's relative permittivity is 10.0.", "In size, the largest longitudinal d is 2.1 pC/N, along (x, y, z) = (0.53, 0.85, −0.05). The largest voltage coefficient g of a plate with electrodes on its faces, which is d over the free crystal's permittivity, both along its normal, is 23.1 mV m/N, along (x, y, z) = (0.53, 0.85, −0.05). The largest shear coefficient of any cut is 4.4 pC/N in size, with the field along (x, y, z) = (0.03, 0.97, 0.24), and the shear in a plane that contains the field. The hydrostatic coefficient, which is the polarisation that an equal pressure on all sides gives, is 0.6 pC/N in size. For a field along the polar axis, in whichever sense gives the larger result, the least of the three principal strain coefficients is −0.6 pC/N. That is no further from zero than its error of 0.8 pC/N, so its sign isn't settled."]}, "run_times": {"this_property": ["Our DFT code, r²SCAN DFPT Γ-point phonons, permittivity and Born charges with their ground state (24 atoms, 4×4×4 k-mesh): 21 min on 16 vCPUs (AMD EPYC).", "Our DFT code, r²SCAN single point with Berry-phase polarisation (24 atoms, 4×4×4 k-mesh): 19 s on 4 vCPUs (AMD EPYC).", "Our DFT code, r²SCAN single point with Berry-phase polarisation, 4 runs (24 atoms, 4×4×4 k-mesh): 11 to 16 s each on 16 vCPUs (AMD EPYC), summing to 53 s.", "Together these used 6.0 vCPU-hours."]}}